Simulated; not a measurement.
{"formula": "Ag8GeTe6", "space_group": "Pmn2_1", "property": "effective masses", "method": {"name": "r²SCAN+rVV10 without spin–orbit coupling or phonons, as the bare bands' conductivity masses, averaged over each edge's carriers at 300 K", "program": "The DFT code and BoltzTraP2 26.3.1", "known_error": "In our tests against HSE06 with spin–orbit coupling, r²SCAN's mean masses were 8% off for the electrons of 12 semiconductors and 13% off for the holes of nine, which were mostly too light."}, "notes": ["A carrier's mass is the harmonic mean over directions.", "The distance to the next band is the least at one k-point, among the states within 0.1 eV of the edge.", "Spin–orbit coupling on its heavy atoms can change the masses markedly.", "The remaining notes are on the crystal's structure and ground state.", "r²SCAN+rVV10 puts Cu's and Ag's filled d levels too high, so such a compound's gap is typically 0.6 to 1.1 eV too narrow, and can close."], "caution": "The crystal's structure or ground state is in some doubt; see the notes after the results.", "values": {"electron_mass_mₑ": 0.34, "electron_masses_by_direction_mₑ": {"along a": 0.29, "along b": 0.34, "along c": 0.42}, "electron_density_of_states_mass_mₑ": 0.32, "effective_density_of_conduction_states_at_300_K_per_cm3": 4.6e+18, "conduction_bottom_at": "Γ", "distance_to_the_next_conduction_band_eV": 0.42, "hole_mass_mₑ": 0.89, "hole_masses_by_direction_mₑ": {"along b": 0.55, "along c": 1.2, "along a": 1.4}, "hole_density_of_states_mass_mₑ": 1.2, "effective_density_of_valence_states_at_300_K_per_cm3": 3.5e+19, "valence_top_at": "Γ", "distance_to_the_next_valence_band_eV": 0.0}, "structure": {"cell": {"a": 8.209, "b": 8.132, "c": 11.65}, "sites": [["Ag", "2a", 0, 0.0885, 0], ["Ag", "2a", 0, 0.2223, 0.4174], ["Ag", "4b", 0.1862, 0.0159, 0.2114], ["Ag", "4b", 0.1793, 0.6533, 0.1276], ["Ag", "4b", 0.2139, 0.6018, 0.8013], ["Ge", "2a", 0, 0.7461, 0.4745], ["Te", "2a", 0, 0.0028, 0.5997], ["Te", "2a", 0, 0.3051, 0.1864], ["Te", "2a", 0, 0.4847, 0.5959], ["Te", "2a", 0, 0.7637, 0.9449], ["Te", "4b", 0.2394, 0.251, 0.854]], "relaxed_in": "r²SCAN+rVV10", "starting_structure": "a calculated one from the Alexandria database"}, "ground_state": {"method": "r²SCAN+rVV10", "program": "dft", "energy_above_hull_meV_per_atom": 7, "magnetic_order": "none"}, "notes_on_the_results": {"notes": ["The remaining notes are on the crystal's structure and ground state.", "The crystal's relaxation moved far from the starting structure.", "The crystal lies 7 meV per atom above another structure of this formula, one built by analogy with a form of Ag₈GeS₆, in space group Pna2_1.", "The ground state's band edges weren't searched for again with spin–orbit coupling, so its gap with that may be too wide."]}, "run_times": {"this_property": ["r²SCAN+rVV10 single point with band energies, 6 runs (30 atoms, 36 k-points): from 59 s (bands at 20 k-points) to 6.8 min (bands at 320 k-points) on 16 vCPUs (Intel Xeon), summing to 24 min.", "BoltzTraP2, band interpolation and Boltzmann transport (30 atoms, 9 bands, 511 irreducible k-points): 7 s on 4 vCPUs (AMD EPYC).", "Together these used 6.5 vCPU-hours."]}}